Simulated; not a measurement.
{"formula": "LaSbTe", "space_group": "Pnma", "property": "band gap", "method": {"name": "HSE06, without phonons or spin–orbit coupling, but for the values that name the coupling", "program": "dft", "known_error": "In our tests HSE06 closed several narrow gaps, of up to 0.3 eV, and an optical one of 0.75 eV. A zero can also be false where the real crystal has a lower symmetry."}, "notes": ["The calculation keeps the crystal's symmetry, so it could miss a gap that needs orbitals or charges to order, or atoms to pair.", "The change that spin–orbit coupling makes to the gap is from HSE06 made self-consistent with it.", "A gap that the coupling opens usually lies between inverted bands."], "caution": "The crystal's structure or ground state is in some doubt; see the notes after the results.", "structure": {"cell": {"a": 19.326, "b": 4.393, "c": 4.422}, "sites": [["La", "4c", 0.1396, 0.25, 0.2364], ["Sb", "4c", 0.0013, 0.25, 0.723], ["Te", "4c", 0.3135, 0.25, 0.2378]], "relaxed_in": "r²SCAN+rVV10", "starting_structure": "a calculated one from the Materials Project"}, "values": {"band_gap_eV": 0.0, "band_gap_with_spin_orbit_eV": 0.13}, "ground_state": {"method": "r²SCAN+rVV10", "program": "dft", "energy_above_hull_meV_per_atom": 0, "band_gap_eV": 0.0, "band_gap_with_spin_orbit_eV": 0.0, "magnetic_order": "none"}, "notes_on_the_results": {"notes": ["The valence and conduction bands overlap, by at least 0.05 eV.", "The remaining notes are on the crystal's structure and ground state.", "The ground state's bands, in r²SCAN+rVV10, touch or overlap only slightly, and that functional can close a real gap."]}, "run_times": {"this_property": ["HSE06 single point with band energies (12 atoms, 36 k-points, bands at 9 k-points): 74 s on 16 vCPUs (AMD EPYC).", "HSE06+SOC single point with band energies, 5 runs (12 atoms, 36 k-points): from 4.8 min (bands at 3 k-points) to 6.1 min (bands at 11 k-points) on 32 vCPUs (AMD EPYC), summing to 28 min.", "Together these used 15 vCPU-hours."]}}